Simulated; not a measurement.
{"material": "In₀.₀₆₂₅Al₀.₇₅Ga₀.₁₈₇₅N/Al₀.₃₁₂₅Ga₀.₆₈₇₅N on GaN(0001)", "family": "junctions of wurtzite nitrides and oxides", "design": {"substrate": "GaN", "face": "0001", "first": "In0.0625Al0.75Ga0.1875N", "second": "Al0.3125Ga0.6875N"}, "junction": "In₀.₀₆₂₅Al₀.₇₅Ga₀.₁₈₇₅N/Al₀.₃₁₂₅Ga₀.₆₈₇₅N on GaN(0001)", "substrate": "GaN", "face": "0001", "method": "VASP. Each layer is strained to the substrate's lattice and relaxed in r²SCAN+rVV10. Its band edges are HSE06's, plus the shift that spin–orbit coupling gives the valence edge in r²SCAN. A superlattice of the two, relaxed in r²SCAN, lines them up. An alloy's conduction edge is the centre of its lowest unfolded valley.", "check_against_measurements": {"summary": "Against ten measured wurtzite junctions, all with GaN or ZnO as one side, changes in the barrier for holes were worse than predicting none. That comes from ScAlN on GaN, which missed a second-hand value (Jin et al., 2020, as quoted by Lonergan et al., 2026) by 0.79 eV. Our DFT code gives the same barrier within 0.01, and the cause is unchecked. Scandium was left out of these rules after that was seen. The other nine missed by 0.07 on average, where their measured barriers average only 0.11 and none is over 0.25, so they miss the bar too. Of four barriers for electrons, two came out at about half the measured value, and one at over twice it. Larger barriers are unchecked, and the gaps weren't scored.", "properties": {"barrier for electrons": {"bar": "missed, with only four measured junctions against the six needed, which were 0.18 eV off on barriers that average 0.33", "least_change_taken_as_resolved": "0.35 eV"}, "barrier for holes": {"bar": "missed, with an error in a change of 0.25 eV, or 0.09 without one junction with scandium, where predicting no change has 0.17 and the bar is half of that", "least_change_taken_as_resolved": "0.35 eV"}}, "failed": {"barrier for holes, counting one junction with scandium, which was then left out of the family": "an error in a change of 0.25 eV, against a bar of 0.09 and 0.17 for predicting no change"}}, "limits": "The atoms are at rest and the interfaces abrupt. Each layer is taken as coherent and uniform, whether or not it could be grown so. This method's gaps are mostly too small, by up to about 0.3 eV in cubic III–V compounds, 0.5 in cubic II–VI ones and 0.9 in ZnO, so it can close a narrow gap that is really open. On this polar face the layers' polarisation gives them fields. The barriers are the steps at the interfaces, without those. An alloy's small cell can split its top valence bands without any strain, which lifts its valence edge. The small cell also mixes the valleys, so the conduction edge can lie 0.3 eV above the cell's lowest level, and is then uncertain by about 0.1. The line-up is the mean over two cuts of the alloy's cell, of which the first is shown.", "definition": "A barrier is the step in energy that a carrier meets in passing from the first layer into the second, as the mean of the superlattice's two interfaces. For electrons it is the second layer's conduction edge less the first's, and for holes the first layer's valence edge less the second's.", "barriers_eV": {"HSE06": {"electrons": -0.356, "holes": -0.209}, "HSE06 with spin–orbit coupling": {"electrons": -0.356, "holes": -0.209}}, "alignment_as_calculated": "of type I, with both carriers in the second layer, though its smaller barrier is near enough to zero for the method's error to change the type", "fields_along_0001_in_the_superlattices_layers_MV_per_cm": [1.8, -1.7], "first_layer": {"material": "In0.0625Al0.75Ga0.1875N", "cell": "one special quasirandom structure of 32 atoms", "unstrained_a_by_Vegards_law_A": 3.144, "mean_strain_in_plane_percent": 1.21, "strain_along_growth_axis_percent": -0.42, "mean_tensile_stress_in_plane_GPa": 5.6, "mean_bond_lengths_A": {"Al–N": 1.909, "Ga–N": 1.96, "In–N": 2.097}, "band_gap_eV": {"HSE06": 4.362, "HSE06 with spin–orbit coupling": 4.361}, "HSE06_valleys_above_conduction_edge_eV": {"Γ": [0.0], "U": [1.47, 1.48, 1.46], "K": [1.91], "M": [2.15, 2.18, 2.15]}, "r2SCAN_splitting_of_top_two_valence_bands_by_strain_and_the_cells_low_symmetry_eV": 0.023, "structure_before_relaxing": {"cell_A": [[6.364, 0.0, 0.0], [-3.182, 5.511, 0.0], [0.0, 0.0, 10.039]], "symbols": ["In", "N", "Al", "N", "Al", "N", "Al", "N", "Al", "N", "Al", "N", "Ga", "N", "Al", "N", "Ga", "N", "Al", "N", "Al", "N", "Al", "N", "Al", "N", "Ga", "N", "Al", "N", "Al", "N"], "positions_A": [[0.0, 1.837, 1.255], [0.0, 1.837, 3.137], [1.591, 0.919, 3.765], [1.591, 0.919, 0.627], [0.0, 1.837, 6.275], [0.0, 1.837, 8.157], [1.591, 0.919, 8.784], [1.591, 0.919, 5.647], [-1.591, 4.593, 1.255], [-1.591, 4.593, 3.137], [0.0, 3.674, 3.765], [0.0, 3.674, 0.627], [-1.591, 4.593, 6.275], [-1.591, 4.593, 8.157], [0.0, 3.674, 8.784], [0.0, 3.674, 5.647], [3.182, 1.837, 1.255], [3.182, 1.837, 3.137], [4.773, 0.919, 3.765], [4.773, 0.919, 0.627], [3.182, 1.837, 6.275], [3.182, 1.837, 8.157], [4.773, 0.919, 8.784], [4.773, 0.919, 5.647], [1.591, 4.593, 1.255], [1.591, 4.593, 3.137], [3.182, 3.674, 3.765], [3.182, 3.674, 0.627], [1.591, 4.593, 6.275], [1.591, 4.593, 8.157], [3.182, 3.674, 8.784], [3.182, 3.674, 5.647]]}, "structure_after_relaxing": {"cell_A": [[6.364, 0.0, 0.0], [-3.182, 5.511, 0.0], [0.0, 0.0, 10.069]], "symbols": ["In", "N", "Al", "N", "Al", "N", "Al", "N", "Al", "N", "Al", "N", "Ga", "N", "Al", "N", "Ga", "N", "Al", "N", "Al", "N", "Al", "N", "Al", "N", "Ga", "N", "Al", "N", "Al", "N"], "positions_A": [[-0.004, 1.835, 1.25], [-0.003, 1.834, 3.381], [1.602, 0.909, 3.811], [1.682, 0.828, 0.552], [0.001, 1.84, 6.268], [0.001, 1.842, 8.194], [1.606, 0.915, 8.745], [1.602, 0.951, 5.705], [-1.575, 4.599, 1.217], [-1.551, 4.617, 3.148], [0.003, 3.692, 3.798], [0.002, 3.813, 0.576], [-1.594, 4.588, 6.291], [-1.598, 4.586, 8.234], [0.006, 3.692, 8.759], [0.037, 3.669, 5.693], [3.184, 1.822, 1.224], [3.184, 1.79, 3.201], [4.761, 0.905, 3.82], [4.681, 0.824, 0.54], [3.183, 1.84, 6.287], [3.182, 1.851, 8.182], [4.759, 0.908, 8.732], [4.764, 0.911, 5.724], [1.576, 4.601, 1.218], [1.55, 4.62, 3.142], [3.179, 3.68, 3.747], [3.18, 3.715, 0.642], [1.592, 4.591, 6.289], [1.599, 4.585, 8.178], [3.177, 3.675, 8.787], [3.146, 3.656, 5.707]]}}, "second_layer": {"material": "Al0.3125Ga0.6875N", "cell": "one special quasirandom structure of 32 atoms", "unstrained_a_by_Vegards_law_A": 3.157, "mean_strain_in_plane_percent": 0.79, "strain_along_growth_axis_percent": -0.25, "mean_tensile_stress_in_plane_GPa": 3.8, "mean_bond_lengths_A": {"Al–N": 1.904, "Ga–N": 1.953}, "band_gap_eV": {"HSE06": 3.796, "HSE06 with spin–orbit coupling": 3.795}, "HSE06_valleys_above_conduction_edge_eV": {"Γ": [0.0], "U": [1.82, 1.82, 1.81], "K": [2.54], "M": [2.58, 2.58, 2.59]}, "r2SCAN_splitting_of_top_two_valence_bands_by_strain_and_the_cells_low_symmetry_eV": 0.028, "structure_before_relaxing": {"cell_A": [[6.364, 0.0, 0.0], [-3.182, 5.511, 0.0], [0.0, 0.0, 10.182]], "symbols": ["Al", "N", "Ga", "N", "Al", "N", "Ga", "N", "Al", "N", "Ga", "N", "Ga", "N", "Ga", "N", "Ga", "N", "Al", "N", "Ga", "N", "Ga", "N", "Al", "N", "Ga", "N", "Ga", "N", "Ga", "N"], "positions_A": [[0.0, 1.837, 1.273], [0.0, 1.837, 3.182], [1.591, 0.919, 3.818], [1.591, 0.919, 0.636], [0.0, 1.837, 6.364], [0.0, 1.837, 8.273], [1.591, 0.919, 8.909], [1.591, 0.919, 5.727], [-1.591, 4.593, 1.273], [-1.591, 4.593, 3.182], [0.0, 3.674, 3.818], [0.0, 3.674, 0.636], [-1.591, 4.593, 6.364], [-1.591, 4.593, 8.273], [0.0, 3.674, 8.909], [0.0, 3.674, 5.727], [3.182, 1.837, 1.273], [3.182, 1.837, 3.182], [4.773, 0.919, 3.818], [4.773, 0.919, 0.636], [3.182, 1.837, 6.364], [3.182, 1.837, 8.273], [4.773, 0.919, 8.909], [4.773, 0.919, 5.727], [1.591, 4.593, 1.273], [1.591, 4.593, 3.182], [3.182, 3.674, 3.818], [3.182, 3.674, 0.636], [1.591, 4.593, 6.364], [1.591, 4.593, 8.273], [3.182, 3.674, 8.909], [3.182, 3.674, 5.727]]}, "structure_after_relaxing": {"cell_A": [[6.364, 0.0, 0.0], [-3.182, 5.511, 0.0], [0.0, 0.0, 10.204]], "symbols": ["Al", "N", "Ga", "N", "Al", "N", "Ga", "N", "Al", "N", "Ga", "N", "Ga", "N", "Ga", "N", "Ga", "N", "Al", "N", "Ga", "N", "Ga", "N", "Al", "N", "Ga", "N", "Ga", "N", "Ga", "N"], "positions_A": [[-0.003, 1.836, 1.273], [-0.037, 1.817, 3.164], [1.582, 0.918, 3.806], [1.553, 0.902, 0.685], [-0.005, 1.835, 6.351], [-0.003, 1.839, 8.25], [1.581, 0.923, 8.928], [1.556, 0.937, 5.763], [-1.589, 4.593, 1.259], [-1.589, 4.595, 3.149], [-0.0, 3.672, 3.796], [0.002, 3.67, 0.707], [-1.587, 4.592, 6.366], [-1.588, 4.591, 8.317], [0.002, 3.665, 8.939], [0.001, 3.634, 5.753], [3.185, 1.833, 1.273], [3.216, 1.814, 3.225], [4.781, 0.917, 3.802], [4.812, 0.899, 0.68], [3.189, 1.832, 6.354], [3.184, 1.836, 8.313], [4.782, 0.921, 8.93], [4.812, 0.937, 5.706], [1.589, 4.596, 1.271], [1.587, 4.636, 3.169], [3.181, 3.681, 3.795], [3.179, 3.713, 0.695], [1.589, 4.599, 6.356], [1.588, 4.593, 8.307], [3.18, 3.676, 8.939], [3.183, 3.677, 5.742]]}}, "superlattice_before_relaxing": {"cell_A": [[6.364, 0.0, 0.0], [-3.182, 5.511, 0.0], [0.0, 0.0, 30.41]], "symbols": ["In", "N", "Al", "N", "Al", "N", "Al", "N", "Al", "N", "Al", "N", "Ga", "N", "Al", "N", "Ga", "N", "Al", "N", "Al", "N", "Al", "N", "Al", "N", "Ga", "N", "Al", "N", "Al", "N", "In", "N", "Al", "N", "Al", "N", "Al", "N", "Ga", "N", "Al", "N", "Al", "N", "Ga", "N", "Al", "N", "Ga", "N", "Al", "N", "Ga", "N", "Al", "N", "Ga", "N", "Ga", "N", "Ga", "N", "Ga", "N", "Al", "N", "Ga", "N", "Ga", "N", "Al", "N", "Ga", "N", "Ga", "N", "Ga", "N", "Al", "N", "Ga", "N", "Al", "N", "Ga", "N", "Ga", "N", "Al", "N", "Al", "N", "Ga", "N"], "positions_A": [[-0.004, 1.835, 1.25], [-0.003, 1.834, 3.381], [1.602, 0.909, 3.811], [1.682, 0.828, 0.552], [0.001, 1.84, 6.268], [0.001, 1.842, 8.194], [1.606, 0.915, 8.745], [1.602, 0.951, 5.705], [-1.575, 4.599, 1.217], [-1.551, 4.617, 3.148], [0.003, 3.692, 3.798], [0.002, 3.813, 0.576], [-1.594, 4.588, 6.291], [-1.598, 4.586, 8.234], [0.006, 3.692, 8.759], [0.037, 3.669, 5.693], [3.184, 1.822, 1.224], [3.184, 1.79, 3.201], [4.761, 0.905, 3.82], [4.681, 0.824, 0.54], [3.183, 1.84, 6.287], [3.182, 1.851, 8.182], [4.759, 0.908, 8.732], [4.764, 0.911, 5.724], [1.576, 4.601, 1.218], [1.55, 4.62, 3.142], [3.179, 3.68, 3.747], [3.18, 3.715, 0.642], [1.592, 4.591, 6.289], [1.599, 4.585, 8.178], [3.177, 3.675, 8.787], [3.146, 3.656, 5.707], [-0.004, 1.835, 11.319], [-0.003, 1.834, 13.451], [1.602, 0.909, 13.881], [1.682, 0.828, 10.621], [-1.575, 4.599, 11.286], [-1.551, 4.617, 13.217], [0.003, 3.692, 13.867], [0.002, 3.813, 10.646], [3.184, 1.822, 11.293], [3.184, 1.79, 13.27], [4.761, 0.905, 13.889], [4.681, 0.824, 10.609], [1.576, 4.601, 11.287], [1.55, 4.62, 13.211], [3.179, 3.68, 13.816], [3.18, 3.715, 10.711], [-0.003, 1.836, 16.377], [-0.037, 1.817, 18.269], [1.582, 0.918, 18.911], [1.553, 0.902, 15.789], [-0.005, 1.835, 21.455], [-0.003, 1.839, 23.354], [1.581, 0.923, 24.032], [1.556, 0.937, 20.867], [-1.589, 4.593, 16.364], [-1.589, 4.595, 18.253], [-0.0, 3.672, 18.9], [0.002, 3.67, 15.811], [-1.587, 4.592, 21.47], [-1.588, 4.591, 23.421], [0.002, 3.665, 24.043], [0.001, 3.634, 20.857], [3.185, 1.833, 16.377], [3.216, 1.814, 18.329], [4.781, 0.917, 18.906], [4.812, 0.899, 15.784], [3.189, 1.832, 21.458], [3.184, 1.836, 23.417], [4.782, 0.921, 24.034], [4.812, 0.937, 20.81], [1.589, 4.596, 16.375], [1.587, 4.636, 18.273], [3.181, 3.681, 18.899], [3.179, 3.713, 15.799], [1.589, 4.599, 21.46], [1.588, 4.593, 23.411], [3.18, 3.676, 24.043], [3.183, 3.677, 20.846], [-0.003, 1.836, 26.581], [-0.037, 1.817, 28.473], [1.582, 0.918, 29.115], [1.553, 0.902, 25.994], [-1.589, 4.593, 26.568], [-1.589, 4.595, 28.457], [-0.0, 3.672, 29.104], [0.002, 3.67, 26.015], [3.185, 1.833, 26.581], [3.216, 1.814, 28.533], [4.781, 0.917, 29.111], [4.812, 0.899, 25.988], [1.589, 4.596, 26.579], [1.587, 4.636, 28.477], [3.181, 3.681, 29.103], [3.179, 3.713, 26.003]]}, "superlattice_after_relaxing": {"cell_A": [[6.364, 0.0, 0.0], [-3.182, 5.511, 0.0], [0.0, 0.0, 30.41]], "symbols": ["In", "N", "Al", "N", "Al", "N", "Al", "N", "Al", "N", "Al", "N", "Ga", "N", "Al", "N", "Ga", "N", "Al", "N", "Al", "N", "Al", "N", "Al", "N", "Ga", "N", "Al", "N", "Al", "N", "In", "N", "Al", "N", "Al", "N", "Al", "N", "Ga", "N", "Al", "N", "Al", "N", "Ga", "N", "Al", "N", "Ga", "N", "Al", "N", "Ga", "N", "Al", "N", "Ga", "N", "Ga", "N", "Ga", "N", "Ga", "N", "Al", "N", "Ga", "N", "Ga", "N", "Al", "N", "Ga", "N", "Ga", "N", "Ga", "N", "Al", "N", "Ga", "N", "Al", "N", "Ga", "N", "Ga", "N", "Al", "N", "Al", "N", "Ga", "N"], "positions_A": [[-0.013, 1.831, 1.267], [-0.004, 1.833, 3.398], [1.602, 0.909, 3.831], [1.678, 0.818, 0.598], [0.002, 1.84, 6.288], [0.002, 1.842, 8.208], [1.607, 0.916, 8.763], [1.602, 0.953, 5.72], [-1.578, 4.595, 1.258], [-1.552, 4.615, 3.177], [0.003, 3.69, 3.821], [-0.003, 3.817, 0.616], [-1.593, 4.589, 6.31], [-1.598, 4.587, 8.248], [0.007, 3.693, 8.774], [0.038, 3.668, 5.711], [3.189, 1.816, 1.241], [3.186, 1.787, 3.217], [4.762, 0.906, 3.844], [4.681, 0.816, 0.534], [3.183, 1.84, 6.308], [3.183, 1.851, 8.198], [4.76, 0.909, 8.752], [4.764, 0.911, 5.742], [1.574, 4.604, 1.243], [1.548, 4.622, 3.162], [3.176, 3.677, 3.771], [3.181, 3.716, 0.689], [1.592, 4.592, 6.309], [1.6, 4.586, 8.193], [3.177, 3.676, 8.804], [3.145, 3.655, 5.726], [-0.001, 1.839, 11.332], [0.001, 1.84, 13.459], [1.602, 0.904, 13.889], [1.684, 0.829, 10.633], [-1.573, 4.6, 11.297], [-1.548, 4.616, 13.22], [0.002, 3.696, 13.885], [0.004, 3.815, 10.653], [3.184, 1.825, 11.312], [3.184, 1.794, 13.287], [4.765, 0.903, 13.888], [4.683, 0.825, 10.625], [1.577, 4.6, 11.3], [1.551, 4.616, 13.219], [3.182, 3.685, 13.84], [3.181, 3.716, 10.721], [-0.002, 1.835, 16.329], [-0.037, 1.816, 18.236], [1.578, 0.919, 18.891], [1.569, 0.888, 15.776], [-0.004, 1.836, 21.438], [-0.003, 1.839, 23.338], [1.58, 0.925, 24.015], [1.554, 0.938, 20.851], [-1.584, 4.593, 16.366], [-1.588, 4.593, 18.251], [0.001, 3.665, 18.882], [0.003, 3.689, 15.787], [-1.585, 4.594, 21.451], [-1.587, 4.594, 23.405], [0.001, 3.665, 24.023], [0.001, 3.632, 20.843], [3.185, 1.83, 16.376], [3.216, 1.814, 18.325], [4.785, 0.918, 18.887], [4.797, 0.885, 15.769], [3.19, 1.831, 21.437], [3.184, 1.835, 23.4], [4.783, 0.923, 24.017], [4.815, 0.939, 20.793], [1.585, 4.596, 16.376], [1.588, 4.634, 18.27], [3.181, 3.68, 18.888], [3.181, 3.716, 15.804], [1.588, 4.601, 21.439], [1.586, 4.596, 23.394], [3.179, 3.677, 24.013], [3.183, 3.677, 20.837], [-0.004, 1.839, 26.574], [-0.038, 1.82, 28.482], [1.598, 0.902, 29.072], [1.55, 0.905, 25.981], [-1.595, 4.59, 26.536], [-1.601, 4.585, 28.421], [-0.002, 3.697, 29.074], [0.001, 3.669, 25.998], [3.183, 1.844, 26.554], [3.214, 1.829, 28.504], [4.76, 0.902, 29.066], [4.812, 0.902, 25.977], [1.592, 4.593, 26.546], [1.595, 4.626, 28.439], [3.178, 3.685, 29.108], [3.178, 3.716, 25.969]]}, "run_times": ["r²SCAN+rVV10 relaxation of a strained layer in VASP, 2 runs (32 atoms): 610 to 1,134 s each on 16 vCPUs (AMD EPYC).", "r²SCAN and HSE06 levels of a strained layer in VASP, 2 runs (32 atoms): 805 to 1,461 s each on 16 vCPUs (AMD EPYC, Intel Xeon).", "r²SCAN levels of a strained layer, without and with spin–orbit coupling, in VASP, 2 runs (32 atoms): 455 to 479 s each on 16 vCPUs (AMD EPYC).", "r²SCAN relaxation of the superlattice in VASP, 3 runs (96 atoms): 658 to 4,416 s each on 60 vCPUs (AMD EPYC, Intel Xeon)."]}